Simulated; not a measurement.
{"property": "capture of carriers at a defect's level", "host": "wurtzite GaN", "formula": "GaN", "space_group": "P6_3mc", "defect": "O on a site of N next to S on a site of N", "symbol": "O_N–S_N", "level": "(+1/0)", "series": ["Capture at the levels of O_N–S_N in wurtzite GaN", "Capture at the (+1/0) level of O_N in wurtzite GaN, alone and with a neighbouring defect", "Capture at the (+1/0) level of S_N in wurtzite GaN, alone and with a neighbouring defect"], "method": "Every value is calculated by DFT, and not measured, in our plane-wave PAW DFT code. Each is under its method's name: the screened hybrid HSE06; DD-r²SCAN, which is r²SCAN with a share of 1/ε∞ = 0.184 of unscreened exact exchange; the middle-range hybrid HISS; or plain r²SCAN, whose gap is too narrow. The cell has 156 sites, on r²SCAN's lattice, with one mean-value k-point and smooth cutoffs centred on 510 eV (HSE06 and HISS) and 540 eV (DD-r²SCAN and r²SCAN). Each charge's start came from a search of many sites, shapes and spins in r²SCAN and HSE06, on an earlier build. HSE06 relaxed those starts. To find two states that a downhill path joins, one charge's structure is then given the other charge and relaxed. Each method relaxed both states at those spins, and followed each along the line through the minima, with closed shells kept unpolarised. Lower electronic states were searched for at both minima's structures, and not at the other points. The points take a looser SCF tolerance than the default, which moved a test's energy by under 0.2 meV. Where the carrier leaves its orbital on the defect, the difference of the two curves is extended as a straight line. Levels have Kumagai and Oba's correction (Phys. Rev. B 89, 195205), and count from that method's own band edges. The ions beyond the cell are added, as a second vibration that a point charge displaces, to the relaxation energies, Huang–Rhys factors, light, barriers and cross-sections. Cross-sections follow Alkauskas, Yan and Van de Walle (Phys. Rev. B 90, 075202), on each method's anharmonic curves. All take HSE06's electron–phonon coupling with the bands within 26 meV of the edge, uncorrected for the cell's charge, and a point charge's Sommerfeld factor at HSE06's harmonic mean mass. That analysis is by our own code. There is no spin–orbit coupling, dispersion term, vibrational entropy or narrowing of the gap by vibrations.", "lab_check": {"result": "This kind missed most of the marks that were set before it was compared with measurements. Only its levels passed. The figures are HSE06's, mostly for Si, Ge and GaN, and no gate oxide or silicon nitride was checked.", "levels": "Passed in HSE06 and DD-r²SCAN, and missed in the other two. 55 of 57 were found, and missed by 0.13 eV on average (10% of the gap), and by up to 0.67. DD-r²SCAN's missed by 0.13, HISS's by 0.18 and r²SCAN's by 0.28. Differences within a host missed by 0.14 eV, which is 90% of their mean size, though those over 0.2 eV had the right sign in 93% of pairs. The only three in oxides (Ga₂O₃ and ZnO) were all about 0.4 eV too shallow (34 to 71% of their depth). HSE06's gaps of GaN and AlN are 8% too narrow, and the other hybrids' 5 to 16% too wide. Oxides' gaps may be further off.", "relaxation_energies": "Missed. 20 were too large by 0.17 eV on average (53% of the measured mean), as an offset and not a factor, and the other hybrids' were larger still. In GaN about 0.07 eV of that comes from how the measured ones are defined. Changes within a host were good to 28%, and those over 0.1 eV had the right sign in 96% of pairs. Ten phonon energies were 37% too low, largely as they leave out the ions beyond the cell.", "light": "Missed. All 16 energies were too low, by 0.45 eV on average (17%; DD-r²SCAN's missed by 12% and HISS's by 11%) and by up to 1.3 in ZnO, though changes over 0.2 eV within a host all had the right sign. Ten widths in GaN were within 11% on average, but their order was unreliable.", "cross_sections": "Missed badly. 30 of 44 got a value. The 16 that release under three times their relaxation energy were off by a median factor of 10, and by up to 10⁵. The other 14 were off by a median factor of about 6,000, and by up to 10¹⁰ or more, nearly all too low, as were all 7 at attractive centres.", "barriers": "Missed. The cross-sections' own had a value for only 11, which missed by 0.02 eV on average, or as much as their size. Of the 16 classical barriers on the curves, 8 were under 0.1 eV, and the rest were 0.12 to 2.3 eV. So a high barrier or a small cross-section here doesn't show that the real capture is slow."}, "known_error": "A random sample, of 69 levels of 25 defects, was repeated in HSE06 in a cell about twice as large, at one k-point. In gaps over 2 eV the levels moved by 0.3% of the gap on average, the relaxation energies by 1.5% of their mean and the barriers by 5% of theirs. In narrower gaps those were 1.3%, 7% and 27%, the last mostly in a few cases. Cross-sections typically moved under twofold, but at worst by over 10⁵ (in Ge). By the later, fuller set of those repeats, about one in nine distances between the minima, and one in seven Huang–Rhys factors, moved by 10% or more. Searching 26 crossings in all coordinates changed their barriers by about 20% of their mean, and lowered 5 by over 0.1 eV. In a small cell, VASP's HSE06 repeated 172 sums of the two relaxation energies to 0.3% of their mean in the wider gaps, and to 0.5% in the narrower. In one more it ended in another electronic state, and was 55% higher. A barrier that rests on an extended curve is rough. Searching 61 defects again, with three times the random moves, found a lower state at 7 of their 183 stable charges (4%).", "definitions": "Q is the mass-weighted distance along the straight line from the higher charge's minimum (x = 0) to the lower's (x = 1). A charge's relaxation energy is its energy at the other's structure above its own minimum. Its phonon energy is from the cell's curvature along Q about that minimum, and its Huang–Rhys factor counts the phonons in its relaxation. A barrier on the curves is the least classical energy at which the two states meet, with the carrier at its band's edge. Tunnelling or a crossing off the line can make a real activation energy far lower, and a repulsive centre's field adds to it. Marcus's is (released − λ)²/4λ, for the mean relaxation energy λ, where the two are within twofold. A capture is inverted if it releases more than the final charge's relaxation energy. Light's energies are vertical ones, between the level and that band's edge. They're given where they lie in the gap and both charges keep the carrier on the defect, and don't show that it glows. A width is at half height, for a Gaussian. It takes one vibration along the line for all those in the cell, and so is narrower than they would give wherever soft and stiff ones both take part. A cross-section is for direct capture by many phonons alone, into one final structure, and is the coefficient over √(3kT/m), with the density-of-states mass. It leaves out capture through excited or hydrogen-like states, other vibrations, Auger capture and light, so a real one can be far larger. The carrier is taken to be in its band, though many oxides trap holes by themselves. A host's atom between the sites, with an empty site beside it, has sometimes just swung aside by about 1 Å, with its bonds whole. A small v is a vacancy.", "notes_with_values_in_HSE06_unless_they_name_another_method": ["Some of these results are doubtful; see the notes after them."], "band_gap_eV": {"HSE06": 3.21, "DD-r²SCAN": 3.69, "HISS": 4.06, "r²SCAN": 2.36}, "level_above_valence_band_eV": {"HSE06": 2.92, "DD-r²SCAN": 3.17, "HISS": 3.31}, "distance_between_the_minima_u½Å": {"HSE06": 4.47, "DD-r²SCAN": 4.47, "HISS": 4.67}, "longest_move_of_an_atom_Å": {"HSE06": 0.7, "DD-r²SCAN": 0.69, "HISS": 0.7}, "part_of_each_relaxation_energy_from_ions_beyond_the_cell_eV": 0.14, "states": [{"charge": 1, "net_spin_μB": 1, "structure_in_HSE06": "One O lies on a 4-fold site of N, with 4 Ga at 1.94 to 2.11 Å. One S lies on a 4-fold site of N, with 4 Ga at 2.26 to 2.33 Å. Those two atoms are 3.18 Å apart.", "relaxation_energy_eV": {"HSE06": 1.3, "DD-r²SCAN": 1.32, "HISS": 1.39}, "phonon_energy_meV": {"HSE06": 27, "DD-r²SCAN": 27, "HISS": 27}, "Huang_Rhys_factor": {"HSE06": 44.0, "DD-r²SCAN": 45.0, "HISS": 48.0}}, {"charge": 0, "net_spin_μB": 0, "structure_in_HSE06": "One O lies 0.78 Å from a 4-fold site of N, with 3 Ga at 1.85 to 1.99 Å. One S lies on a 4-fold site of N, with 4 Ga at 2.22 to 2.49 Å and 1 O at 2.71 Å. Those two atoms are 2.71 Å apart. Of the host's other atoms, these have drawn together: Ga–Ga from 3.18 to 2.45 Å.", "relaxation_is_a_rough_one_from_an_extended_curve_in": "HSE06 and DD-r²SCAN", "relaxation_energy_eV": {"HSE06": 0.95, "DD-r²SCAN": 0.89, "HISS": 1.1}, "phonon_energy_meV": {"HSE06": 28, "DD-r²SCAN": 28, "HISS": 29}, "Huang_Rhys_factor": {"HSE06": 30.0, "DD-r²SCAN": 28.0, "HISS": 34.0}}], "electron_capture": {"reaction": "O_N–S_N(+1) + e⁻ → O_N–S_N(0)", "centre": "attractive", "energy_released_eV": {"HSE06": 0.29, "DD-r²SCAN": 0.52, "HISS": 0.75}, "barrier_on_the_curves_eV": {"HISS": 0.08}, "Marcus's_barrier_eV": {"HSE06": 0.16, "DD-r²SCAN": 0.08, "HISS": 0.05}, "absorbed_light_that_frees_the_carrier_eV": {"HSE06": 1.59, "DD-r²SCAN": 1.84, "HISS": 2.13}, "doubts_on_the_cross_section": "An attractive centre often captures much faster through its hydrogen-like states. A value over 2.1e-13 cm² passes what s-wave scattering allows at 300 K, so it only shows that the capture is very fast.", "direct_multiphonon_cross_section_at_300_K_cm²": {"HSE06": 3.2e-15, "DD-r²SCAN": 1.7e-13, "HISS": 3.5e-13}, "its_range_among_the_hybrids_in_decades": 2.0, "in_HSE06": {"coupling_eV_per_u½Å": 0.16, "coupling_taken_at": "O_N–S_N(0)", "Sommerfeld_factor_at_300_K": 7.4, "coefficient_at_300_K_cm³_per_s": 8.4e-08, "cross_section_cm²": {"150 K": 3.8e-17, "450 K": 1.5e-14}, "its_activation_energy_near_300_K_eV": 0.12}}, "hole_capture": {"reaction": "O_N–S_N(0) + h⁺ → O_N–S_N(+1)", "centre": "neutral", "energy_released_eV": {"HSE06": 2.92, "DD-r²SCAN": 3.17, "HISS": 3.31}, "Marcus's_barrier_eV": {"HSE06": 0.72, "DD-r²SCAN": 0.97, "HISS": 0.86}, "emitted_light_eV": {"HSE06": 1.62, "DD-r²SCAN": 1.85, "HISS": 1.93}, "its_width_at_0_K_eV": {"HSE06": 0.45, "DD-r²SCAN": 0.45, "HISS": 0.46}, "direct_multiphonon_cross_section_at_300_K_cm²": {"HSE06": 3.9e-23, "DD-r²SCAN": "under 1e-24", "HISS": "under 1e-24"}, "in_HSE06": {"coupling_eV_per_u½Å": 0.028, "coupling_taken_at": "O_N–S_N(0)", "Sommerfeld_factor_at_300_K": 1.0, "coefficient_at_300_K_cm³_per_s": 3.9e-16, "cross_section_cm²": {"150 K": 2.3e-24, "450 K": 5.6e-22}, "its_activation_energy_near_300_K_eV": 0.15}}, "agreement_between_methods": {"the_level_lies": {"in the gap's upper half": "HSE06, DD-r²SCAN and HISS"}, "the_lower_barrier_on_the_curves_is": {"the electron's": "HSE06, DD-r²SCAN and HISS"}, "the_electron's_capture_is": {"not inverted": "HSE06, DD-r²SCAN and HISS"}, "the_hole's_capture_is": {"inverted": "HSE06, DD-r²SCAN and HISS"}, "range_of_λ_among_the_hybrids_as_percent_of_its_mean": 12}, "atoms_in_HSE06": {"orbital_that_takes_the_carrier": "By Löwdin's projections at x = 0.5 and one k-point, which can make like atoms differ, it has 20% on Ga4 (mostly p), 18% on Ga3 (mostly p), 12% on O1 (mostly p), 6% on N2 (mostly p) and 6% on N1 (mostly p), and 10% on the half of the atoms that is furthest from the defect.", "bonds_and_near_distances_that_change_most_Å_from_+1_to_0": ["Ga3–O1 2.062 → 2.776", "Ga3–Ga4 2.802 → 2.453", "Ga4–S1 2.326 → 2.491", "Ga4–O1 2.111 → 1.986", "Ga2–O1 1.948 → 1.847", "Ga1–O1 1.938 → 1.851"], "columns": "atom | place at x = 0, in Å from the defect's middle | move to x = 1, in Å | moments at x = 0 and 1, in μB | Bader charges likewise", "nearest_atoms": ["O1 | 1.58 -0.12 -0.08 | -0.59 -0.30 -0.24 | 0.12 0.00 | -1.37 -1.37", "S1 | -1.58 0.12 0.08 | -0.04 0.03 0.03 | 0.00 0.00 | -1.06 -1.04", "Ga1 | 1.48 -1.88 0.71 | -0.06 -0.03 -0.03 | 0.02 0.00 | 1.73 1.74", "Ga2 | 1.49 0.04 -2.02 | -0.06 -0.04 -0.04 | 0.02 0.00 | 1.73 1.75", "Ga3 | 3.08 1.05 0.74 | -0.08 0.10 0.08 | 0.10 0.00 | 1.62 1.13", "Ga5 | -1.71 -2.02 0.80 | -0.01 0.01 -0.02 | 0.00 0.00 | 1.63 1.62", "Ga6 | -3.50 1.11 0.79 | -0.01 -0.01 -0.01 | 0.00 0.00 | 1.63 1.61", "Ga7 | -1.70 0.07 -2.20 | 0.00 0.00 0.05 | 0.00 0.00 | 1.64 1.63", "N1 | 3.08 0.98 2.69 | 0.07 0.04 0.11 | 0.04 0.00 | -1.68 -1.69", "N2 | 3.09 2.86 0.05 | 0.06 0.11 0.01 | 0.05 0.00 | -1.68 -1.69"]}, "curves_in_HSE06": {"columns": "x | Q in u½Å | the cell's energy in eV above its own minimum, of O_N–S_N(+1) | of O_N–S_N(0). Brackets mark a point that the curve leaves out, as one charge's electrons are changing their state there or before it, and a dash one that wasn't obtained.", "points": ["-0.74 | -3.31 | 2.689 | (3.376)", "-0.61 | -2.73 | 1.476 | (2.161)", "-0.46 | -2.05 | 0.651 | (1.335)", "-0.33 | -1.49 | 0.282 | (0.961)", "0.00 | 0.00 | 0.000 | (0.619)", "0.17 | 0.75 | 0.038 | (0.552)", "0.33 | 1.49 | 0.135 | 0.455", "0.50 | 2.23 | 0.287 | 0.318", "0.67 | 2.98 | 0.501 | 0.167", "0.83 | 3.72 | 0.789 | 0.047", "1.00 | 4.47 | 1.161 | 0.000", "1.29 | 5.79 | 2.059 | 0.189", "1.51 | 6.77 | 2.960 | 0.626", "1.75 | 7.81 | 4.138 | 1.416", "1.99 | 8.88 | (5.532) | 2.607"]}, "host_crystal": {"primitive_cell_Å": ["3.1839 0.0000 0.0000", "-1.5920 2.7574 0.0000", "0.0000 0.0000 5.1846"], "supercell_matrix": [[3, -1, 1], [-2, -3, 2], [1, -2, -2]], "nearest_image_Å": 12.6, "means_over_directions_in_r²SCAN": {"optical_permittivity": 5.43, "static_permittivity": 9.95, "mean_longitudinal_optical_phonon_meV": 91}, "masses_of_one_band_and_valley_in_HSE06": {"electron": {"density_of_states": 0.2, "harmonic_mean": 0.2}, "hole": {"density_of_states": 1.4, "harmonic_mean": 0.51}}}, "notes_on_the_results": {"notes_with_values_in_HSE06_unless_they_name_another_method": ["O_N–S_N(+1) is never the lowest charge (a negative U), by at least 0.19 eV: +2 and 0 are equal at 3.11 eV from the valence band's edge.", "In the search for starts this pair at +1 and 0 lay above its separated parts at every Fermi level, so there it isn't bound, and would last only while they can't move.", "In HSE06, DD-r²SCAN and HISS an atom moves by over 0.6 Å, so one straight vibration describes the change only roughly.", "In r²SCAN a carrier spread over the cell on relaxing, so there are no values."]}, "run_times": ["HSE06 relaxation and search for lower electronic states in our DFT code, 3 runs (156 atoms): 21 to 28 s each on one H100.", "HSE06 in our DFT code: both charges' relaxations, the points of both curves, and the searches for lower electronic states (156 atoms): 279 s on one H100.", "HSE06 relaxation of the perfect supercell, and band edges in the primitive cell, in our DFT code (156 atoms): 16 s on one H200.", "HSE06 electron–phonon couplings with the band edges in our DFT code (156 atoms): 131 s on one H100.", "DD-r²SCAN in our DFT code: both charges' relaxations, the points of both curves, and the searches for lower electronic states (156 atoms): 255 s on one H100.", "DD-r²SCAN relaxation of the perfect supercell, and band edges in the primitive cell, in our DFT code (156 atoms): 14 s on one H200.", "HISS in our DFT code: both charges' relaxations, the points of both curves, and the searches for lower electronic states (156 atoms): 266 s on one H100.", "HISS relaxation of the perfect supercell, and band edges in the primitive cell, in our DFT code (156 atoms): 27 s on one H200.", "r²SCAN in our DFT code: both charges' relaxations, the points of both curves, and the searches for lower electronic states (156 atoms): 1,006 s on 32 vCPUs (Intel Xeon 6975P-C).", "r²SCAN relaxation of the perfect supercell, and band edges in the primitive cell, in our DFT code (156 atoms): 72 s on 32 vCPUs (Intel Xeon)."]}